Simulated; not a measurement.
{"formula": "CuPN2", "space_group": "I-42d", "property": "dielectric response", "method": {"name": "r²SCAN perturbation theory, at 0 K", "program": "dft", "known_error": "In our tests against measurements, in r²SCAN, electronic permittivities over 5, in transition metals' compounds, were typically 16% too high (12 crystals), and static ones under 20 in those compounds were 13% off (10, mostly measured at room temperature)."}, "notes": ["Our six compounds of Cu had electronic permittivities 15 to 38% too high.", "The indices and the reflectance, at normal incidence, hold well below the gap and above the vibrations, and the polarisability is by Clausius and Mossotti's relation. A single permittivity is a mean over directions, and the single index and the reflectance follow from the mean electronic permittivity. The principal indices are listed lowest first, and the birefringence is their spread.", "Tensors have x along a and y in the plane of a and b, and a Born tensor is that of the atom at its site's listed position, with a row for each direction of the field.", "The listed frequencies are harmonic, at Γ and transverse, with each degenerate set given once. Stability away from Γ wasn't calculated.", "The static permittivity is for a cell that keeps its shape, so it leaves out any part from a piezoelectric strain.", "The remaining notes are on the crystal's structure and ground state.", "The gap in r²SCAN is typically 20 to 30% too narrow, by our tests."], "structure": {"cell": {"a": 4.461, "c": 7.692}, "sites": [["Cu", "4a", 0, 0, 0], ["P", "4b", 0, 0, 0.5], ["N", "8d", 0.3341, 0.25, 0.125]], "relaxed_in": "r²SCAN", "starting_structure": "a calculated one from the Materials Project"}, "values": {"static_permittivity": 10.3, "electronic_permittivity": 6.07, "ionic_permittivity": 4.23, "refractive_index": 2.46, "principal_refractive_indices": [2.445, 2.474, 2.474], "birefringence": 0.029, "reflectance_below_the_gap": 0.179, "electronic_polarisability_Å3_per_formula_unit": 5.74, "static_permittivity_tensor": [[10.3, 0, 0], [0, 10.3, 0], [0, 0, 10.4]], "electronic_permittivity_tensor": [[6.12, 0, 0], [0, 6.12, 0], [0, 0, 5.98]], "born_charges_e": [{"site": "Cu", "mean": 0.8, "tensor": [[0.9, -0.05, 0], [0.05, 0.9, 0], [0, 0, 0.59]]}, {"site": "P", "mean": 4.27, "tensor": [[4.16, -0.33, 0], [0.33, 4.16, 0], [0, 0, 4.5]]}, {"site": "N", "mean": -2.53, "tensor": [[-2.11, 0, 0], [0, -2.95, 0.81], [0, 0.86, -2.54]]}], "infrared_active_frequencies_cm-1": [119, 154, 202, 410, 515, 521, 751, 978, 986], "permittivity_that_each_adds": [0.0, 0.01, 0.26, 0.36, 0.65, 0.99, 0.83, 0.66, 0.47], "other_optical_frequencies_cm-1": [116, 554, 606, 607, 721, 1016], "highest_polar_longitudinal_frequency_cm-1": 1113}, "ground_state": {"method": "r²SCAN", "program": "dft", "energy_above_hull_meV_per_atom": 16, "magnetic_order": "none"}, "notes_on_the_results": {"notes": ["Of the 4.23 that the ions add to the mean permittivity, 0.99 comes from the vibration at 521 cm⁻¹ (kinetic energy 76% N and 24% P), 0.83 from that at 751 cm⁻¹ (58% P and 42% N) and 0.66 from that at 978 cm⁻¹ (83% N and 17% P). The lowest vibration that adds 0.1 or more is at 202 cm⁻¹ (48% Cu, 31% P and 21% N), and adds 0.26. The polar vibrations' mean frequency, weighted by what each adds and taken over inverse squares, is 496 cm⁻¹. That leaves out those under 202 cm⁻¹, which together add only 0.02.", "The lowest optical vibration's kinetic energy is 100% Cu, and the highest one's 100% N."]}, "run_times": {"this_property": ["r²SCAN DFPT Γ-point phonons, permittivity and Born charges with their ground state (8 atoms, 200 k-points, 640-point k-mesh for the field's response in a reduced basis): 3.5 min on 16 vCPUs (Intel Xeon)."]}}